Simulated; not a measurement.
{"formula": "Fe6AlGe", "space_group": "P4/mmm", "property": "surface energy and work function", "of": {"face": "(1 0 0)", "terminations": ["4 Fe, with Fe2AlGe at 1.82 Å beneath it as cut", "Fe2AlGe, with 4 Fe at 1.82 Å beneath it as cut"]}, "method": {"name": "r²SCAN on a slab", "program": "dft", "known_error": "In our r²SCAN tests on four faces of Fe and Ni, work functions were 0.25 to 1.0 eV too low, and Fe's mean surface energy matched measurement; other magnets' are untested."}, "notes": ["The slab was started in the crystal's magnetic order, and no other was tried at the face.", "The surface stress is rough: in our test on one face of a metal, it went from 0.8 to 1.9 N/m with the mesh and the thickness.", "The moments are sizes, for each element's outermost atoms, however deep those lie. Each is within a sphere whose radius is about 0.4 of its atom's shortest bond, so a change in that bond at the face changes the value by that alone.", "The cut breaks 30.1 Fe–Fe (2.58 Å), 15.0 Fe–Al (2.58 Å) and 15.0 Fe–Ge (2.58 Å) bonds per nm², for the two new faces together.", "The slab's two sides differ, so its energy and stress are their means, and any pair of numbers is in the order of the terminations.", "The slab is bare and stoichiometric. A learned potential (PET-OMat) chose its cut and starting positions, from which r²SCAN relaxed it, with its middle held. A reconstruction may have been missed, and no other thickness was tried.", "The remaining notes are on the crystal's structure and ground state.", "r²SCAN puts the magnetic metals Cr, Fe and Co too low in energy beside many of their compounds, so one that has been made can seem unstable, most of all where that element is among its competing phases.", "r²SCAN can give a metal moments that are too large, or that the real one lacks, and can choose the wrong order."], "values": {"mean_surface_energy_J_per_m2": 2.22, "work_function_eV": [4.6, 4.56], "mean_tensile_surface_stress_averaged_over_directions_N_per_m": 2.5, "outer_atoms_move_out_from_slab_middle_A": [{"Fe": {"least": -0.07, "greatest": 0.06}}, {"Fe": -0.04, "Al": 0.09, "Ge": 0.11}], "moment_within_spheres_of_topmost_atoms_μB": [{"Fe": 3.02}, {"Fe": 2.85}], "their_moment_within_spheres_in_the_crystal_μB": [{"Fe": 2.62}, {"Fe": 2.62}]}, "structure": {"cell": {"a": 3.646, "c": 7.302}, "sites": [["Fe", "1a", 0, 0, 0], ["Fe", "1b", 0, 0, 0.5], ["Fe", "4i", 0, 0.5, 0.2503], ["Al", "1c", 0.5, 0.5, 0], ["Ge", "1d", 0.5, 0.5, 0.5]], "relaxed_in": "r²SCAN", "starting_structure": "a calculated one, made by putting other elements into a structure from the Materials Project or the Crystallography Open Database and relaxing it with the learned potential PET-OMat", "slab": {"atoms": 24, "thickness_A": 10.9, "surface_cell": {"a": 3.65, "b": 7.3, "gamma": 90.0}}}, "ground_state": {"method": "r²SCAN", "program": "dft", "energy_above_hull_meV_per_atom": 5, "magnetic_order": "ferromagnetic"}, "run_times": {"this_property": ["The learned potential PET-OMat, first guess at the structure, which DFT may not use (8 atoms): 7 s on 4 vCPUs (AMD EPYC).", "The learned potential PET-OMat, screening and relaxations of candidate slabs, 3 runs (at most 96 atoms): from 18 s (1 face) to 2.2 min (13 faces) on 16 vCPUs (AMD EPYC), summing to 3.3 min.", "r²SCAN relaxation in a fixed cell, 3 runs (spin-polarised, cell with vacuum): from 30 s (16 atoms, 100 k-points, 5 steps) to 1.7 min (40 atoms, 35 k-points, 6 steps) on 16 vCPUs (AMD EPYC), summing to 3.5 min.", "r²SCAN single point, 5 runs (spin-polarised): from 11 s (8 atoms, 2,025 k-points) to 2.2 min (40 atoms, 77 k-points, cell with vacuum) on 16 vCPUs (AMD EPYC), summing to 4.7 min.", "r²SCAN single point (8 atoms, 2,387 k-points, spin-polarised): 2.8 min on 4 vCPUs (Intel Xeon 6975P-C).", "Together these used 3.2 vCPU-hours.", "These runs were for 3 cuts of its faces together."]}}